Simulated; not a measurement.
{"formula": "PdZn", "space_group": "C2/m", "property": "electric field gradients and quadrupole couplings", "method": {"name": "r²SCAN", "program": "our DFT code", "known_error": "In our tests on 74 crystals, 83 quadrupole couplings of various elements lay typically 10% from the measured ones, and within 25% four times in five, though small ones can be far off."}, "notes": ["The gradients are for atoms at rest. Vzz is the tensor's principal value of largest size. A coupling is the size of eQVzz/h, for the isotope's tabulated quadrupole moment Q (Stone, IAEA, INDC(NDS)-0833, 2021).", "The gradient at Pd is what is left of large parts that cancel. In our repeats of gradients over 0.3 × 10²¹ V/m² that passed our other checks, our DFT code's and VASP's sizes differed by over a quarter at 3 of 36 sites of Pd and 12 of 55 of Pt."], "caution": "Some of these results are doubtful; see the notes after them.", "structure": {"cell": {"a": 9.387, "b": 2.857, "c": 4.398, "beta": 106.75}, "sites": [["Pd", "4i", 0.1169, 0, 0.3079], ["Zn", "4i", 0.3734, 0, 0.1868]], "relaxed_in": "r²SCAN", "starting_structure": "a calculated one from the Alexandria database"}, "values": {"sites": {"Pd": {"Vzz_1e21_V_per_m2": 4.96, "asymmetry": 0.05, "isotope": "105Pd", "quadrupole_coupling_size_MHz": 79.2, "highest_NQR_line_MHz": 23.8}, "Zn": {"Vzz_1e21_V_per_m2": -2.76, "asymmetry": 0.16, "Vzz_axis": "at 32° to its shortest bond (to Pd)", "isotope": "67Zn", "quadrupole_coupling_size_MHz": 8.13, "highest_NQR_line_MHz": 2.43}}}, "ground_state": {"method": "r²SCAN", "program": "our DFT code", "energy_above_hull_meV_per_atom": 71, "magnetic_order": "none"}, "notes_on_the_results": {"notes": ["At Pd, a coarser mesh of k-points may change the gradient by up to a quarter, or by 0.04 × 10²¹ V/m² where it is small.", "The remaining notes are on the crystal's structure and ground state.", "The crystal lies 71 meV per atom above another structure of this formula, a measured one (COD 1538775) in space group P4/mmm."]}, "run_times": {"this_property": ["Our DFT code, r²SCAN single point with electric field gradients, 2 runs (4 atoms): 24 s (7,695 k-points) and 55 s (19,773 k-points) on 16 vCPUs (Intel Xeon)."]}}